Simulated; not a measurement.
{"formula": "CdBeS2", "space_group": "I-42d", "property": "point defect", "of": {"defect": "S on Cd's site"}, "method": {"name": "HSE06 supercell at one k-point, with the atoms held where r²SCAN left them after a search in PBEsol, and corrected for its size", "program": "VASP 6.6.1, with our DFT code for the band gap and the permittivities, and pydefect 0.10.1 for the correction"}, "notes": ["Charges from +4 to −2 were calculated, in a supercell of 48 atoms whose images lie 10.0 Å apart. There, at one mean-value k-point, away from Γ, VASP relaxed 29 defect structures with PBEsol, and then, with r²SCAN, the best at each charge that the defect held. A relaxation stops, often at its first step in the second functional, once it is predicted to gain under 4 meV more in the first or 8 meV in the second, and that gain is counted. One that runs out of steps may have up to 50 meV left. The size correction (after Kumagai and Oba) uses a static permittivity of 8.9 to 9.0 by axis.", "VASP then ran HSE06 on six of the defect's structures and on the perfect cell, with the atoms held. Those are the states that were stable in r²SCAN or might become so, and the hybrid hasn't tested any other charge. The valence-band top is the perfect cell's highest level, moved by r²SCAN's step from its k-point to the true top, and the gap of 3.5 eV is HSE06's by our DFT code.", "Only the nearest neighbours are listed, so longer bonds may be left out.", "The remaining notes are on the crystal's structure and ground state.", "The gap in r²SCAN is typically 20 to 30% too narrow, by our tests."], "caution": "Some of these results are doubtful; see the notes after them.", "structure": {"cell": {"a": 5.47, "c": 10.183}, "sites": [["Cd", "4a", 0, 0, 0], ["Be", "4b", 0, 0, 0.5], ["S", "8d", 0.3137, 0.25, 0.125]], "relaxed_in": "r²SCAN", "starting_structure": "a calculated one from the Alexandria database"}, "values": {"host_band_gap_eV": 3.52, "stable_charges": null, "transition_levels": [{"charges": "+3/+1", "above_valence_band_eV": null, "below_conduction_band_eV": null}, {"charges": "+1/0", "above_valence_band_eV": 0.66, "below_conduction_band_eV": 2.87}, {"charges": "0/-1", "above_valence_band_eV": 2.18, "below_conduction_band_eV": 1.34}, {"charges": "-1/-2", "above_valence_band_eV": 2.39, "below_conduction_band_eV": 1.13}]}, "ground_state": {"method": "r²SCAN", "program": "our DFT code", "energy_above_hull_meV_per_atom": 36, "magnetic_order": "none"}, "notes_on_the_results": {"notes": ["The study in r²SCAN has these doubts. The closed shell at a charge of +2 came out unstable beside a stable open one, from whose structure it wasn't started. So a lower form or spin of it may have been missed, and its energy and levels aren't settled. The hybrid ran only on its structures, so a level beside a charge of +2 isn't settled here either.", "As the Fermi level rises through the gap, the defect's charge seems to go from +3 to +1, then 0, then −1, then −2. (+3/+1) isn't settled, and came out 0.33 eV above the valence-band top and 3.20 eV below the conduction-band bottom. It takes more than one electron at once (negative U), and there the charge +2 lies 0.37 eV higher. (+1/0) lies 0.66 eV above the valence-band top and 2.87 eV below the conduction-band bottom. (0/−1) lies 2.18 eV above the valence-band top and 1.34 eV below the conduction-band bottom. (−1/−2) lies 2.39 eV above the valence-band top and 1.13 eV below the conduction-band bottom.", "Counting from the valence-band top, the study from r²SCAN's energies, in the same gap, has (+3/+1) at 0.23 eV; (+1/0) at 0.78 eV; (0/−1) at 2.12 eV; (−1/−2) at 2.48 eV. Not all of that study's levels are settled.", "At a charge of +3, with one unpaired electron and 76% of the atoms' spin on two S, it has 2 S at 2.06 to 2.09 Å, where Cd had 4 S at 2.54 Å (of which 2 S are now 3.04 to 3.42 Å away), and lies 0.4 Å off the site, and 2 S atoms have moved 0.6 to 0.7 Å off their sites, and two S have formed a bond of 2.12 Å. At a charge of +1, with one unpaired electron and 80% of the atoms' spin on three S, it has 2 S at 2.12 Å, where Cd had 4 S at 2.54 Å (of which 2 S are now 2.96 Å away), and lies 0.5 Å off the site. At a charge of 0, it has 2 S at 2.12 to 2.23 Å, where Cd had 4 S at 2.54 Å (of which 2 S are now 2.79 to 3.28 Å away), and lies 0.7 Å off the site. At a charge of −1, with one unpaired electron and 81% of the atoms' spin on two S, it has 2 S at 2.11 to 2.68 Å, where Cd had 4 S at 2.54 Å (of which 2 S are now 2.94 to 3.34 Å away), and lies 1.0 Å off the site. At a charge of −2, it has 1 S at 2.09 Å, where Cd had 4 S at 2.54 Å (of which 3 S are now 2.95 to 3.30 Å away), and lies 1.1 Å off the site.", "The charge −1 is stable by only 0.10 eV, which is within this method's error, so it may not be stable at all. HSE06 often makes so wide a gap too narrow, by a few tenths of an eV or, in the widest, by over 2 eV, so levels may lie further from one edge or both than is given, and one just inside the true gap may be missed."], "on_the_method": {"known_error": "This sort of defect wasn't checked systematically, but donors' levels deeper than 0.1 eV were 0.3 eV from measured ones on average, and anion vacancies' 0.5 eV."}}, "run_times": {"this_property": ["Our DFT code, r²SCAN single point (8 atoms, 75 k-points): 7 s on 4 vCPUs (Intel Xeon).", "Our DFT code, HSE06 single point (8 atoms, 75 k-points): 28 s on 16 vCPUs (Intel Xeon).", "Our DFT code, r²SCAN single point with band energies (8 atoms, 147 k-points, bands at 4 k-points): 8 s on 4 vCPUs (Intel Xeon).", "Our DFT code, r²SCAN DFPT Γ-point phonons, permittivity and Born charges with their ground state (8 atoms, 5×5×5 k-mesh, further k-points of its own for the field's response): 19 s on 16 vCPUs (AMD EPYC).", "pydefect, finite-size charge corrections, 35 runs: 2 to 4 s each on 4 vCPUs (Intel Xeon), summing to 86 s.", "Its runs, timed or not, include those on the perfect crystal, and the semilocal search for the defect's structures."]}}